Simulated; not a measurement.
{"material": "amorphous As₃₈S₆₂", "family": "infrared chalcogenide glasses", "design": {"base": "As", "second": "S", "second_percent": 62, "third": null, "third_percent": 0, "fourth": null, "fourth_percent": 0}, "nominal_atomic_percent": {"As": 38.0, "S": 62.0}, "method": "One cell of this glass, which learned potentials quenched from the melt and DFT then relaxed. One cell's values scatter about the glass's. The melts were cooled under a load, which was chosen to bring six trial glasses near their measured densities. So fast a quench leaves more disorder than a real glass has, and the composition may really crystallise or unmix. VASP then calculated the cells in r²SCAN+rVV10 at one k-point, without spin. A learned potential proposes how the ions follow a strain or a field, and directions in which it slides are pinned. That can leave one cell's modulus a fifth too high. The moduli are Voigt's averages, an upper bound. Neighbours are counted within 0.4 Å of the sum of their covalent radii but not across four-membered rings, and their means are over the atoms. The mean bond length averages each kind of bond's median. The formation energy is from the elements' crystals and molecules, with no correction. The electrons' responses are plain r²SCAN's. The spectrum is of independent electrons on a finer mesh, with the empty bands raised by HSE06's shift. Tauc's line is fitted where α is 100,000 to 400,000 per cm. The index is at 1550 nm, from that spectrum alone. The index leaves out the defects' absorption, below the Tauc gap or under 0.25 eV in r²SCAN. A nearly gapless cell's index can be a fifth from the others'.", "check_against_measurements": {"summary": "Against measurements on chalcogenide films and glasses, this method's mean error, and its root-mean-square error in a change, were: density 3% low and 4% (32 cases, and 1 with no value); Young's modulus 14% low and 20% (32 cases); index 7% high and 11% (18 cases); dielectric constant κ 4% high and 24% (8 cases, and 2 with no value); Tauc gap 22% low and 29% (27 cases). Over amorphous materials of all sorts, they were 1% high and 2% for 50 bond lengths, and 1% high and 13% for 53 coordination numbers. Between like materials the Tauc gap did no better than predicting no change. There were too few cases to judge dielectric constant κ. No formation energy or thermal conductivity was compared.", "properties": {"density": {"bar": "met", "least_change_taken_as_resolved": "10%"}, "Young's modulus": {"bar": "missed, with an error in a change of 20%, against a bar of 13% and 44% for predicting no change", "least_change_taken_as_resolved": "22%"}, "refractive index": {"bar": "missed, with an error in a change of 11%, against a bar of 3.5% and 22% for predicting no change", "least_change_taken_as_resolved": "13%"}, "mean bond length": {"bar": "missed, with an error in a change of 2.7% among films, against a bar of 2% and 22% for predicting no change", "least_change_taken_as_resolved": "4%"}, "mean coordination number": {"bar": "missed, with an error in a change of 13% (15% among films), against a bar of 10% and 69% for predicting no change", "least_change_taken_as_resolved": "17%"}}, "failed": {"Tauc gap, between like materials": "an error in a change of 29%, against a bar of 9% and 24% for predicting no change"}}, "atoms_in_the_cell": {"As": 38, "S": 62}, "density_g_per_cm3": 3.067, "youngs_modulus_gpa": 15.41, "mean_coordination": 2.38, "mean_bond_length_angstrom": 2.275, "formation_energy_ev_per_atom": -0.068, "static_dielectric_constant": 9.127, "refractive_index": 2.461, "tauc_gap_ev": 2.108, "bulk_modulus_gpa": 12.668, "shear_modulus_gpa": 5.94, "electronic_dielectric_constant": 5.946, "hse06_gap_between_levels_at_gamma_ev": 2.126, "failures": [], "structure_from_the_learned_potential": {"cubic_cell_side_angstrom": 13.705, "positions_angstrom": {"As": [[4.555, 5.378, 7.686], [1.203, 4.374, 7.079], [8.0, 8.004, 2.408], [8.542, 5.461, 0.153], [5.527, 3.315, 3.328], [7.813, 2.054, 8.5], [7.621, 1.328, 1.549], [2.14, 0.078, 6.753], [8.522, 10.753, 4.665], [5.583, 3.724, 10.851], [9.237, 10.859, 12.105], [12.937, 1.544, 5.861], [6.07, 0.225, 4.721], [11.791, 10.138, 6.117], [4.331, 12.161, 10.013], [11.307, 10.867, 2.701], [6.121, 7.918, 13.562], [1.997, 3.506, 4.201], [13.173, 2.648, 11.56], [1.232, 6.246, 1.421], [13.187, 13.199, 8.55], [6.516, 10.875, 7.498], [4.6, 9.026, 10.734], [3.403, 11.869, 0.514], [2.161, 6.605, 11.696], [11.724, 4.059, 4.418], [9.984, 2.543, 12.89], [1.359, 9.37, 2.781], [11.71, 12.427, 13.222], [3.803, 7.719, 4.131], [12.252, 8.326, 10.912], [8.732, 4.745, 6.301], [1.377, 0.284, 13.481], [10.6, 4.056, 9.177], [4.277, 11.301, 3.661], [6.74, 7.769, 6.105], [0.391, 8.47, 8.274], [9.716, 9.878, 8.834]], "S": [[2.602, 12.448, 2.552], [6.13, 12.718, 8.741], [12.967, 10.839, 4.259], [2.72, 8.779, 12.024], [7.566, 6.791, 12.255], [9.856, 12.297, 3.728], [9.524, 2.577, 1.406], [7.511, 9.453, 9.032], [1.407, 11.742, 13.113], [2.183, 9.138, 4.889], [5.516, 5.693, 9.715], [3.727, 10.228, 8.99], [2.887, 3.061, 6.31], [3.354, 8.444, 1.999], [10.348, 4.814, 12.606], [4.113, 12.228, 5.633], [12.989, 10.008, 9.571], [8.36, 11.924, 6.617], [3.139, 3.764, 13.055], [7.832, 1.525, 3.772], [0.118, 4.22, 1.794], [3.357, 3.231, 11.087], [1.152, 5.451, 5.06], [7.319, 9.58, 0.889], [11.221, 10.194, 13.057], [2.414, 5.752, 8.394], [0.901, 0.378, 4.867], [4.713, 7.583, 7.193], [10.049, 8.186, 10.317], [9.458, 12.822, 13.271], [9.536, 4.639, 4.205], [5.651, 2.041, 9.347], [3.736, 5.723, 13.139], [12.658, 8.106, 6.532], [6.897, 5.851, 5.016], [4.35, 1.474, 3.886], [3.601, 4.513, 2.895], [6.271, 6.656, 1.761], [9.721, 7.04, 1.268], [11.713, 1.834, 3.968], [6.198, 12.439, 3.034], [9.935, 11.743, 10.134], [13.261, 6.762, 9.517], [5.3, 10.955, 11.709], [12.342, 12.601, 1.685], [7.026, 3.365, 6.814], [11.921, 4.781, 2.251], [3.659, 0.264, 13.335], [0.839, 1.284, 8.298], [0.801, 0.787, 11.359], [11.746, 13.579, 6.82], [10.345, 3.077, 7.178], [0.353, 6.619, 13.043], [13.575, 7.6, 2.559], [12.095, 1.963, 13.452], [5.997, 2.881, 1.152], [11.635, 2.034, 10.024], [10.042, 9.089, 5.106], [9.23, 6.256, 7.682], [5.731, 8.953, 4.41], [1.091, 11.883, 7.556], [8.549, 3.532, 10.035]]}}, "structure_relaxed_by_dft": {"cubic_cell_side_angstrom": 13.782, "positions_angstrom": {"As": [[4.721, 5.583, 7.481], [1.275, 4.737, 7.274], [7.813, 8.01, 2.371], [8.438, 5.426, 0.133], [5.436, 3.417, 3.478], [8.077, 2.154, 8.586], [7.583, 1.416, 1.649], [2.056, 0.212, 6.978], [8.58, 10.72, 4.717], [5.61, 3.742, 10.707], [9.347, 10.86, 12.128], [12.93, 1.538, 5.982], [6.191, 0.386, 4.89], [11.83, 10.188, 6.105], [4.362, 12.01, 9.997], [11.322, 10.959, 2.697], [6.151, 7.978, 13.405], [1.918, 3.608, 4.386], [13.32, 2.606, 11.889], [1.098, 6.287, 1.293], [13.223, 13.364, 8.768], [6.68, 10.723, 7.601], [4.36, 8.813, 10.664], [3.651, 11.78, 0.542], [1.955, 6.355, 11.605], [11.867, 3.976, 4.42], [10.06, 2.517, 13.153], [0.998, 9.487, 2.546], [11.729, 12.528, 13.279], [3.648, 8.018, 3.538], [12.475, 8.478, 11.005], [9.162, 4.742, 6.511], [1.461, 0.129, 13.767], [10.828, 4.133, 9.785], [4.478, 11.536, 3.973], [7.269, 7.674, 6.055], [0.423, 8.662, 8.313], [9.91, 9.871, 8.929]], "S": [[2.763, 12.09, 2.72], [6.285, 12.538, 8.9], [13.016, 10.92, 4.241], [2.359, 8.602, 11.768], [7.644, 6.731, 12.226], [9.862, 12.337, 3.77], [9.501, 2.666, 1.553], [7.714, 9.278, 9.071], [1.594, 11.647, 13.366], [1.949, 9.116, 4.579], [5.764, 5.632, 9.512], [3.765, 10.137, 8.876], [2.793, 3.222, 6.538], [2.969, 8.686, 1.477], [10.375, 4.797, 12.823], [4.124, 12.173, 5.934], [13.042, 10.166, 9.593], [8.508, 11.808, 6.727], [3.149, 3.598, 12.773], [7.857, 1.601, 3.9], [0.202, 4.231, 1.928], [3.391, 3.238, 10.757], [1.067, 5.577, 5.153], [7.425, 9.54, 0.633], [11.359, 10.268, 13.073], [2.69, 6.213, 8.275], [0.864, 0.398, 5.035], [5.263, 7.739, 7.152], [10.245, 8.28, 10.549], [9.468, 12.82, 13.341], [9.728, 4.864, 4.375], [5.94, 1.975, 9.293], [3.605, 5.582, 13.058], [12.75, 8.205, 6.58], [6.923, 6.098, 4.623], [4.358, 1.527, 4.182], [3.52, 4.548, 3.016], [6.077, 6.761, 1.578], [9.566, 6.87, 1.474], [11.591, 1.731, 4.161], [6.28, 12.602, 3.205], [9.988, 11.801, 10.139], [13.438, 6.902, 9.537], [5.13, 10.681, 11.726], [12.366, 12.691, 1.661], [7.372, 3.472, 6.8], [11.996, 4.581, 2.239], [3.742, 0.181, 13.654], [0.746, 1.419, 8.447], [0.91, 0.763, 11.655], [11.756, 13.697, 7.028], [10.851, 3.651, 7.483], [0.157, 6.29, 12.985], [13.404, 7.628, 2.314], [12.186, 1.928, 13.731], [5.91, 2.908, 1.299], [11.662, 2.061, 10.337], [10.17, 9.101, 5.005], [8.83, 6.632, 7.554], [5.365, 9.514, 3.819], [1.044, 12.073, 7.784], [8.653, 3.688, 10.157]]}}, "run_times": ["melt and quench on a learned NEP in LAMMPS, and an anneal on PET-MAD-S 1.6, 6 runs (100 atoms): 1,038 to 1,188 s each on 4 vCPUs (AMD EPYC).", "r²SCAN+rVV10 relaxation in VASP, 6 runs (100 atoms): 292 to 2,108 s each on 16 vCPUs (AMD EPYC, Intel Xeon).", "r²SCAN response to a field in VASP, 3 runs (100 atoms): 864 to 2,377 s each on 16 vCPUs (AMD EPYC, Intel Xeon).", "r²SCAN+rVV10 force constants in VASP, with no result: 336 s on 16 vCPUs (AMD EPYC).", "r²SCAN+rVV10 elastic constants in VASP, with no result, 2 runs: 242 to 657 s each on 16 vCPUs (AMD EPYC).", "HSE06 levels in VASP, 4 runs (100 atoms): 161 to 444 s each on 16 vCPUs (AMD EPYC, Intel Xeon).", "r²SCAN optical spectrum in VASP, 4 runs (100 atoms): 375 to 690 s each on 16 vCPUs (Intel Xeon).", "r²SCAN+rVV10 force constants in VASP, 2 runs (100 atoms): 428 to 541 s each on 16 vCPUs (AMD EPYC, Intel Xeon).", "r²SCAN+rVV10 elastic constants in VASP, 4 runs (100 atoms): 637 to 1,098 s each on 16 vCPUs (AMD EPYC, Intel Xeon).", "r²SCAN response to a field in VASP, with no result: 77 s on 16 vCPUs (Intel Xeon)."]}